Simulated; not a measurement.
{"layers_of": "Cp", "formula": "C5H5", "series": "Only the coverage changes.", "abbreviations": {"Cp": "cyclopentadienyl, C5H5"}, "face": "HfN(100)", "about": "Part of a network of reactions for the thermal atomic layer deposition of HfN on itself. The slab was cut from the crystal at rev-vdW-DF2's lattice (a = 4.529 Å), and is 6.9 Å thick, with its lowest 50% of atoms held and Hf and N outermost. In rev-vdW-DF2 it had the lowest surface energy of 6 endings with the film's own formula, of 6 low-index faces that aren't polar, each in its smallest cell. In rev-vdW-DF2's tests of this slab with Cl, CO and an adatom, a finer k-mesh than the energies' moved an energy of adsorption by up to 0.02 eV (1.1%), a wider cell (where the site was the same) by 0.01 eV (0.6%), and more held layers by 0.07 eV (3.0%), where the percentages are of those energies' mean size. Its low work function can bring the program's warning of density in the vacuum, but 7.5 Å more vacuum moved the energies of NH₃, NH₂ and Br by at most 0.001 eV (0.1% of their binding). Vibrations are taken on a rigid slab, so by the reduced mass the stretch of a bond to one of its N, other than H's, can be a quarter or more too low.", "method": "Plane-wave PAW DFT in our DFT code. rev-vdW-DF2 made the structures and vibrations, from starts that learned potentials proposed, and r²SCAN+rVV10, optB88-vdW and RPBE are single points on those structures. optB88-vdW is close kin to rev-vdW-DF2, so their agreement shows little. RPBE has no dispersion, so it binds large fragments too weakly, to the slab and to each other. A star marks what is adsorbed. Energies are electronic, with no zero-point energy unless they say so. PET-MAD ran with D3 dispersion. The slab is Hf60N60, with its lowest 60 atoms held, in a cell of 1.54 nm² by 25 Å, with a dipole correction. Its k-mesh is 2×2 shifted for structures and 3×3 shifted for energies, which are extrapolated from a Gaussian smearing of 0.2 eV. Each energy had a search for lower electronic states. rev-vdW-DF2's also tested for a magnet, and the other methods have spin only where it found one. Each layer is the lowest that was found with every copy whole and touching the slab, and with no atom of the slab over about 1.8 Å from its site. It has to repeat with the cell, so an order that doesn't fit is missed. Copies may not come within bonding distance, of about 1.25 single bonds, except by metal, Si or B atoms, or as bare P. Nothing here tests a layer against breaking up, or against a compound of the film. The cell holds only a few copies, and some counts can't pack evenly in it. So where the binding jumps, and by how much, depends on the cell as well as on the ligand. ", "known_errors": ["Against 9 binding energies of H, O and small molecules on Ru, Rh and Ir, derived from measurements, the mean absolute error was 0.33 eV (29% of the mean size) in rev-vdW-DF2, 0.49 (43%) in r²SCAN+rVV10, 0.33 (29%) in optB88-vdW and 0.29 (25%) in RPBE. In rev-vdW-DF2, all of them were too strong. RPBE's error is mostly that of NH₃ and two alkanes, which it binds too weakly or not at all. In rev-vdW-DF2, 7 differences between them of over 0.2 eV (0.61 on average) were 25% off, and 100% had the right sign. So rev-vdW-DF2 missed our pass mark (0.2 eV and 25%, with differences under 50% off and 85% right in sign). Trends between faces are barely tested. No measured case had a halogen, a precursor or a large ligand, or was on Mo or a compound.", "Against the 7 densest layers seen in vacuum on Ru and Rh, the mean absolute error was 0.10 of a layer (17% of the mean size) in rev-vdW-DF2, 0.14 (23%) in r²SCAN+rVV10, 0.10 (17%) in optB88-vdW and 0.08 (14%) in RPBE. Ours end where one more molecule binds by under 30 kT, partly at assumed temperatures, and Cl's and Br's were 56% and 31% too dense in rev-vdW-DF2, though slow sticking may limit the measured ones. Against 2 measured falls of binding with coverage on Ru, the mean absolute error was 0.18 eV (41% of the mean size) in rev-vdW-DF2, 0.15 (34%) in r²SCAN+rVV10, 0.18 (40%) in optB88-vdW and 0.07 (16%) in RPBE. So rev-vdW-DF2 met our pass mark (20% in the layers, and 0.2 eV and 50% in the falls). No measured case was of a large ligand, or on Mo or a compound.", "For 42 random fragments and faces, a search twice as long from another seed differed by 0.010 eV a copy on average over 216 counts (4% of their mean change with coverage), and 0.24 at worst, where no atom of the slab had moved by over 0.8 Å. Where one had, it was 0.037 eV a copy on average over 69 counts (11% of their mean change with coverage), and 0.23 at worst.", "In 54 random cases with no spin in the narrower cells, VASP's r²SCAN+rVV10 gave the changes in a copy's mean energy with coverage within 0.011 eV of this program's on average (2.4% of their mean size), and 0.05 eV at worst."], "search": "At each count the learned potential PET-MAD began 80 to 96 relaxations, of ordered and random arrangements and of changes to the lowest. Another learned potential also ranked the lowest, with short anneals. DFT relaxed up to 4 of each count, and a lower one may exist.", "reaction": "5 CH4(g) → (Cp)* + 7.5 H2(g)", "how_to_read": "A further copy's energy is the mean for those added since the row before. Structures have z from the clean slab's highest atom, and leave out H. Distances between copies leave out H.", "clean_face_in_rev-vdW-DF2": {"sides_Å": [[13.2, 0.0], [-6.21, 11.65]], "repeats_of_its_smallest_cell": 15, "work_function_eV": 2.87, "highest_atoms_Å": "Hf -0.38 8.16 -2.33; Hf 2.73 8.93 -2.33; Hf 5.84 9.71 -2.33; Hf 0.40 5.05 -2.33; Hf 3.51 5.83 -2.33; Hf 6.61 6.60 -2.33; Hf -3.49 7.38 -2.33; Hf 1.18 1.94 -2.33; Hf 4.28 2.72 -2.33; Hf 7.39 3.50 -2.33; Hf 10.50 4.27 -2.33; Hf -4.26 10.49 -2.33; Hf -1.16 11.26 -2.33; Hf 8.17 0.39 -2.33; Hf 11.27 1.17 -2.33; N -2.32 9.32 -2.29; N 0.79 10.10 -2.29; N 3.89 10.87 -2.29; N -1.54 6.21 -2.29; N 1.56 6.99 -2.29; N 4.67 7.77 -2.29; N 7.78 8.54 -2.29; N -0.77 3.11 -2.29; N 2.34 3.88 -2.29; N 5.45 4.66 -2.29; N 8.55 5.44 -2.29; N 0.01 0.00 -2.29; N 3.12 0.78 -2.29; N 6.22 1.55 -2.29; N 9.33 2.33 -2.29; Hf -2.32 9.32 -0.14; Hf 0.79 10.10 -0.14; Hf 3.89 10.87 -0.14; Hf -1.54 6.21 -0.14; Hf 1.56 6.99 -0.14; Hf 4.67 7.77 -0.14; Hf 7.78 8.54 -0.14; Hf -0.77 3.11 -0.14; Hf 2.34 3.88 -0.14; Hf 5.45 4.66 -0.14; Hf 8.55 5.44 -0.14; Hf 0.01 0.00 -0.14; Hf 3.12 0.78 -0.14; Hf 6.22 1.55 -0.14; Hf 9.33 2.33 -0.14; N -0.38 8.16 0.00; N 2.73 8.93 0.00; N 5.84 9.71 0.00; N 0.40 5.05 0.00; N 3.51 5.83 0.00; N 6.61 6.60 0.00; N -3.49 7.38 0.00; N 1.18 1.94 0.00; N 4.28 2.72 0.00; N 7.39 3.50 0.00; N 10.50 4.27 0.00; N -4.26 10.49 0.00; N -1.16 11.26 0.00; N 8.17 0.39 0.00; N 11.27 1.17 0.00"}, "layers": [{"copies": 1, "per_nm²": 0.6, "each_further_copy_eV": {"rev-vdW-DF2": 3.98, "r²SCAN+rVV10": 4.39, "optB88-vdW": 3.82, "RPBE": 5.53, "range": "1.71 eV, 39% of their mean size (0.57 eV without RPBE)", "signs": "agree"}, "in_rev-vdW-DF2": {"copies_by_their_bonds": {"C to 1 Hf (×2)": 1}, "bonds_to_the_slab_Å": {"C–Hf": "2.75 to 2.79"}, "mean_bader_charge_e": -0.68, "work_function_eV": 2.99, "largest_move_of_a_slab_atom_Å": 0.22, "structure_Å": "C -5.46 10.47 2.55; C -4.64 9.31 2.49; C -3.27 9.74 2.48; C -3.26 11.16 2.53; C -4.61 11.61 2.58"}}, {"copies": 2, "per_nm²": 1.3, "each_further_copy_eV": {"rev-vdW-DF2": 3.93, "r²SCAN+rVV10": 4.34, "optB88-vdW": 3.76, "RPBE": 5.54, "range": "1.78 eV, 41% of their mean size (0.58 eV without RPBE)", "signs": "agree"}, "mean_of_all_copies_eV": {"rev-vdW-DF2": 3.96, "r²SCAN+rVV10": 4.37, "optB88-vdW": 3.79, "RPBE": 5.53}, "in_rev-vdW-DF2": {"copies_by_their_bonds": {"C to 1 Hf (×3)": 1, "C to 1 Hf (×2)": 1}, "bonds_to_the_slab_Å": {"C–Hf": "2.74 to 2.85"}, "to_the_nearest_other_copy_Å": "4.19", "mean_bader_charge_e": -0.67, "work_function_eV": 3.12, "largest_move_of_a_slab_atom_Å": 0.22, "structure_Å": "C 3.80 8.28 2.47; C 3.70 9.71 2.52; C 2.32 10.05 2.58; C 1.57 8.84 2.57; C 2.48 7.75 2.51; C -3.91 11.63 2.50; C -5.28 11.24 2.48; C -5.32 9.81 2.53; C -3.98 9.34 2.58; C -3.11 10.46 2.56"}}, {"copies": 3, "per_nm²": 1.9, "each_further_copy_eV": {"rev-vdW-DF2": 3.9, "r²SCAN+rVV10": 4.32, "optB88-vdW": 3.71, "RPBE": 5.53, "range": "1.82 eV, 42% of their mean size (0.61 eV without RPBE)", "signs": "agree"}, "mean_of_all_copies_eV": {"rev-vdW-DF2": 3.94, "r²SCAN+rVV10": 4.35, "optB88-vdW": 3.76, "RPBE": 5.53}, "in_rev-vdW-DF2": {"copies_by_their_bonds": {"C to 1 Hf (×2)": 3}, "bonds_to_the_slab_Å": {"C–Hf": "2.69 to 2.86"}, "to_the_nearest_other_copy_Å": "4.21 to 4.25", "mean_bader_charge_e": -0.67, "work_function_eV": 3.24, "largest_move_of_a_slab_atom_Å": 0.22, "structure_Å": "C 10.41 5.43 2.57; C 9.29 4.55 2.51; C 9.79 3.21 2.47; C 11.21 3.27 2.52; C 11.59 4.64 2.58; C 3.80 9.32 2.59; C 2.59 10.07 2.58; C 1.50 9.17 2.51; C 2.04 7.84 2.47; C 3.46 7.94 2.52; C 3.54 3.74 2.52; C 4.96 3.89 2.46; C 5.53 2.58 2.52; C 4.47 1.64 2.60; C 3.24 2.35 2.60"}}, {"copies": 4, "per_nm²": 2.6, "each_further_copy_eV": {"rev-vdW-DF2": 4.04, "r²SCAN+rVV10": 4.45, "optB88-vdW": 3.83, "RPBE": 5.82, "range": "1.99 eV, 44% of their mean size (0.62 eV without RPBE)", "signs": "agree"}, "mean_of_all_copies_eV": {"rev-vdW-DF2": 3.96, "r²SCAN+rVV10": 4.37, "optB88-vdW": 3.78, "RPBE": 5.6}, "in_rev-vdW-DF2": {"copies_by_their_bonds": {"C to 1 Hf (×2)": 4}, "bonds_to_the_slab_Å": {"C–Hf": "2.61 to 2.80"}, "to_the_nearest_other_copy_Å": "3.44 to 3.99", "mean_bader_charge_e": -0.65, "work_function_eV": 3.45, "largest_move_of_a_slab_atom_Å": 0.22, "structure_Å": "C 5.70 7.40 2.50; C 7.08 7.77 2.49; C 7.85 6.58 2.54; C 6.96 5.48 2.58; C 5.63 5.98 2.55; C 11.14 1.99 2.68; C 12.11 0.96 2.73; C 11.44 -0.28 2.61; C 10.05 -0.02 2.45; C 9.87 1.40 2.50; C -1.63 10.11 2.49; C -2.39 11.31 2.54; C -1.48 12.40 2.58; C -0.16 11.88 2.55; C -0.25 10.46 2.50; C 0.54 4.24 2.69; C -0.44 5.26 2.73; C 0.22 6.51 2.60; C 1.61 6.26 2.45; C 1.81 4.84 2.50"}}, {"copies": 5, "per_nm²": 3.2, "each_further_copy_eV": {"rev-vdW-DF2": 5.65, "r²SCAN+rVV10": 6.14, "optB88-vdW": 5.46, "RPBE": 7.45, "range": "1.99 eV, 32% of their mean size (0.68 eV without RPBE)", "signs": "agree"}, "mean_of_all_copies_eV": {"rev-vdW-DF2": 4.3, "r²SCAN+rVV10": 4.73, "optB88-vdW": 4.12, "RPBE": 5.97}, "in_rev-vdW-DF2": {"copies_by_their_bonds": {"C to 1 Hf (×2)": 3, "C to 1 Hf": 1, "C to 1 Hf (×2); H to 1 Hf": 1}, "bonds_to_the_slab_Å": {"C–Hf": "2.49 to 2.83", "H–Hf": "2.33"}, "to_the_nearest_other_copy_Å": "3.17 to 3.55", "mean_bader_charge_e": -0.64, "work_function_eV": 3.84, "largest_move_of_a_slab_atom_Å": 0.24, "structure_Å": "C -3.94 8.62 2.57; C -4.29 7.26 2.70; C -3.09 6.49 2.65; C -2.00 7.38 2.48; C -2.52 8.72 2.42; C 1.87 7.24 2.44; C 1.53 8.61 2.73; C 2.72 9.32 2.93; C 3.81 8.42 2.80; C 3.30 7.14 2.53; C 11.39 0.11 2.53; C 10.20 0.88 2.46; C 10.57 2.25 2.42; C 11.99 2.33 2.44; C 12.49 0.99 2.52; C 5.48 3.80 2.29; C 6.44 4.71 2.77; C 7.60 3.99 3.16; C 7.33 2.62 2.96; C 6.05 2.47 2.39; C 3.46 2.26 4.36; C 2.70 3.25 3.71; C 2.19 2.72 2.51; C 2.64 1.33 2.42; C 3.40 1.08 3.60"}}, {"copies": 6, "per_nm²": 3.9, "each_further_copy_eV": {"rev-vdW-DF2": 6.07, "r²SCAN+rVV10": 6.52, "optB88-vdW": 5.86, "RPBE": 8.01, "range": "2.15 eV, 33% of their mean size (0.66 eV without RPBE)", "signs": "agree"}, "mean_of_all_copies_eV": {"rev-vdW-DF2": 4.6, "r²SCAN+rVV10": 5.03, "optB88-vdW": 4.41, "RPBE": 6.31}, "in_rev-vdW-DF2": {"copies_by_their_bonds": {"C to 1 Hf (×2)": 5, "C to 1 Hf": 1}, "bonds_to_the_slab_Å": {"C–Hf": "2.42 to 2.84"}, "to_the_nearest_other_copy_Å": "3.12 to 3.20", "mean_bader_charge_e": -0.62, "work_function_eV": 4.11, "largest_move_of_a_slab_atom_Å": 0.25, "structure_Å": "C -0.06 6.75 2.70; C 0.33 6.04 3.83; C -0.84 5.52 4.45; C -1.94 5.90 3.70; C -1.50 6.63 2.54; C 7.60 5.63 3.10; C 6.83 6.60 3.77; C 7.29 7.88 3.39; C 8.31 7.72 2.43; C 8.52 6.29 2.26; C 4.29 8.16 2.34; C 4.39 9.59 2.35; C 3.12 10.11 2.68; C 2.24 9.02 2.90; C 2.96 7.83 2.70; C 12.45 1.67 2.84; C 12.01 2.95 2.36; C 10.57 2.95 2.47; C 10.17 1.70 2.99; C 11.34 0.92 3.22; C 2.81 4.31 2.37; C 2.48 3.40 3.41; C 3.63 3.10 4.14; C 4.70 3.84 3.60; C 4.23 4.61 2.52; C -2.35 10.72 2.48; C -1.03 10.21 2.57; C -0.14 11.32 2.51; C -0.90 12.50 2.38; C -2.28 12.13 2.35"}}, {"copies": 7, "per_nm²": 4.5, "each_further_copy_eV": {"rev-vdW-DF2": 5.97, "r²SCAN+rVV10": 6.41, "optB88-vdW": 5.78, "RPBE": 8.06, "range": "2.28 eV, 35% of their mean size (0.63 eV without RPBE)", "signs": "agree"}, "mean_of_all_copies_eV": {"rev-vdW-DF2": 4.79, "r²SCAN+rVV10": 5.22, "optB88-vdW": 4.6, "RPBE": 6.56}, "in_rev-vdW-DF2": {"copies_by_their_bonds": {"C to 1 Hf (×2)": 3, "C to 1 Hf": 2, "C to 1 Hf (×3)": 1, "C to 1 Hf (×2); H to 1 Hf": 1}, "bonds_to_the_slab_Å": {"C–Hf": "2.35 to 2.76", "H–Hf": "2.32"}, "to_the_nearest_other_copy_Å": "3.05 to 3.17", "mean_bader_charge_e": -0.61, "work_function_eV": 4.33, "largest_move_of_a_slab_atom_Å": 0.26, "structure_Å": "C 10.78 3.40 2.52; C 11.32 4.72 2.55; C 10.25 5.63 2.47; C 9.04 4.89 2.35; C 9.38 3.50 2.38; C 4.60 4.99 3.41; C 5.42 5.51 2.37; C 5.27 6.96 2.42; C 4.38 7.25 3.48; C 3.94 6.05 4.05; C 6.64 2.47 3.58; C 5.94 1.78 2.50; C 5.72 0.42 3.01; C 6.31 0.31 4.26; C 6.86 1.58 4.61; C 1.63 7.79 2.28; C 0.99 9.08 2.43; C -0.22 8.84 3.12; C -0.36 7.47 3.36; C 0.79 6.82 2.86; C 2.21 2.71 2.39; C 0.80 2.83 2.45; C 0.25 1.52 2.40; C 1.31 0.60 2.33; C 2.54 1.32 2.32; C -4.69 8.37 2.45; C -3.37 9.00 2.49; C -3.33 9.82 3.63; C -4.55 9.69 4.33; C -5.36 8.79 3.64; C 3.19 11.75 3.09; C 3.94 10.72 2.39; C 5.21 10.61 3.09; C 5.22 11.53 4.13; C 3.98 12.24 4.12"}}], "denser_layers": "With 8 copies PET-MAD's relaxations left no such layer: two copies came within bonding distance (50 starts); a copy rose out of contact with the slab (14 starts). DFT didn't try that count. So the last row is where the search ended, and a real layer may saturate before or after it.", "whether_the_methods_agree_on_further_copies": {"margin_eV": 0.05, "on_each_member's_sign": {"agree": 7, "disagree": 0}, "on_each_pair's_order": {"agree": 16, "disagree": 1, "too_close_to_tell": 4}}, "run_times": ["a search for a fragment's layers with the learned potential PET-MAD (200 atoms): 5,599 s on 16 vCPUs (AMD EPYC).", "anneals by molecular dynamics, and relaxations with a learned potential, and not DFT, 7 runs (130 to 190 atoms): 110 to 152 s each on one shared H100.", "relaxations with a learned potential, and not DFT, 7 runs (130 to 190 atoms): 2 to 3 s each on one shared H100.", "rev-vdW-DF2 relaxation of a slab in our DFT code, 28 runs (120 to 190 atoms): 125 to 2,915 s each on 16 vCPUs (AMD EPYC, Intel Xeon).", "a run of our DFT code that needed more memory, 8 runs (120 to 190 atoms): 329 to 1,389 s each on 16 vCPUs (AMD EPYC, Intel Xeon).", "rev-vdW-DF2 single point on a slab in our DFT code, with a search for lower electronic states, 8 runs (120 to 190 atoms): 592 to 1,989 s each on 32 vCPUs (AMD EPYC, Intel Xeon).", "r²SCAN+rVV10 single point on a slab in our DFT code, with a search for lower electronic states, 8 runs (120 to 190 atoms): 448 to 1,415 s each on 16 vCPUs (AMD EPYC, Intel Xeon).", "optB88-vdW single point on a slab in our DFT code, with a search for lower electronic states, 8 runs (120 to 190 atoms): 219 to 688 s each on 16 vCPUs (AMD EPYC, Intel Xeon).", "RPBE single point on a slab in our DFT code, with a search for lower electronic states, 8 runs (120 to 190 atoms): 144 to 574 s each on 16 vCPUs (AMD EPYC, Intel Xeon).", "rev-vdW-DF2 single point on a slab in our DFT code, with a search for lower electronic states (120 atoms): 70 s on 16 vCPUs (AMD EPYC)."]}